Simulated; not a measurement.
{"formula": "Mn5Rh3", "space_group": "Cmmm", "property": "magnetic ground state among collinear orders", "method": {"name": "r²SCAN", "program": "dft", "known_error": "On metals of V to Ni other than oxides and halides in our tests, it told rightly whether a magnet has a net moment or is an antiferromagnet in 82 of 96, made strong magnets' net moments 14% too large on average, and gave moments to 13 of 22 that have no magnetic order. Its competing phases and elements may have used any of our builds. Put on one zero, their energies agreed within 0.13 meV per atom in nine of ten, but about one magnetic run in fifty ended in another state."}, "notes": ["The moments are spins alone, and a site's is that within a sphere whose radius is about 0.4 of its atom's shortest bond.", "A label such as Mn1 counts that element's sites, in the structure's order.", "The polarisation is averaged over about 0.1 eV.", "Moments that are too large can reverse the polarisation's sign, as they do in iron.", "In our tests r²SCAN made most magnetic metals' net moments too large, a few by over half. A weak moment can be several times too large, and even a large one may not be real.", "r²SCAN's large moments on Mn made several metals' volumes over 5% too large in our tests."], "caution": "Some of these results are doubtful; see the notes after them.", "values": {"magnetic_order": "ferrimagnetic", "kind_of_order_is_decided_in_this_method": true, "net_moment_μB_per_formula_unit": 4.64, "magnetisation_T": 0.48, "site_moments_μB": {"Mn1": 3.84, "Mn2": -3.81, "Mn3": 3.85, "Rh1": 0.17, "Rh2": 0.2}, "spin_polarisation_at_fermi_level_percent": 28, "list_of_orders": [{"order": "the ground state's order (spins opposed in all of the Mn1–Mn2 pairs at 2.65 Å and all of the Mn2–Mn3 pairs at 2.75 Å)", "energy_meV_per_magnetic_atom": -362}, {"order": "spins opposed in none of the Mn1–Mn2 pairs at 2.65 Å and all of the Mn2–Mn3 pairs at 2.75 Å", "energy_meV_per_magnetic_atom": -306}, {"order": "spins opposed in half of the Mn1–Mn2 pairs at 2.65 Å and all of the Mn2–Mn3 pairs at 2.75 Å", "energy_meV_per_magnetic_atom": -215}, {"order": "parallel spins", "energy_meV_per_magnetic_atom": 0}]}, "structure": {"cell": {"a": 7.439, "b": 7.572, "c": 3.98}, "sites": [["Mn", "2a", 0, 0, 0], ["Mn", "4e", 0.25, 0.25, 0], ["Mn", "4h", 0.2737, 0, 0.5], ["Rh", "2b", 0.5, 0, 0], ["Rh", "4j", 0, 0.2268, 0.5]], "relaxed_in": "r²SCAN", "starting_structure": "a calculated one from the Alexandria database"}, "ground_state": {"method": "r²SCAN", "program": "dft", "energy_above_hull_meV_per_atom": 0}, "notes_on_the_results": {"notes": ["By their coarse meshes of k-points, the list's energies can be several meV off.", "The crystal's relaxation moved far from the starting structure.", "Spins are opposed in all of the Mn1–Mn2 pairs at 2.65 Å and in all of the Mn2–Mn3 pairs at 2.75 Å.", "This is the lowest state found from 35 collinear starts. The list's distances and energies, per Mn, are from rougher runs with fewer k-points, on one structure close to the final one. With the two compared states relaxed and with the full k-points, this state lies 195 meV per Mn below parallel spins. The list leaves out further states, from −214 up."]}}